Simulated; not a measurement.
{"series": "Crystals in Pnma with 4 P, 4 V and 4 X in the primitive cell: Hall coefficients", "what_changes": "the element X, and at times its site or the structure's type", "about": "These values are gathered from the members' own records, and the series may have further members that aren't given here. A pair of members is compared in the methods that have both. The methods disagree on it if two put it in opposite orders, each by more than any stated margin, and it's otherwise too close to tell if one is within that margin. Signs are counted likewise. A percentage is null where the mean size is within the margin. Agreement between methods doesn't show that they're right.", "quantities": [{"quantity": "the mean weak-field Hall coefficient at 295 K, for equal mean free paths, in 1e-10 m³/C", "methods_and_checks": ["Plane-wave PAW DFT, on perfect crystals at zero pressure, some of which may really be disordered, or stable only at another pressure or temperature. The main method is r²SCAN. Every method takes the main one's 0 K lattice. The transport is semiclassical, and the scattering isn't calculated: all states are assumed to have equal paths. The mean is a third of the Hall tensor's trace, and is negative for electrons. Our Hall coefficients missed their lab check, which was fixed beforehand for equal paths. In 15 nonmagnetic compounds at room temperature, two of them silicides and none an aluminide, the main method's differed from the measured ones by a median 59%, with one sign wrong, and 5 of 14 elements' signs were wrong too. For equal times the compounds' differed by 57%, with no sign wrong. With the phonons' own scattering they differed by 39%, with no sign wrong, in the 14 that gave a value. Most of the measurements are of films or were read off figures, and three doubtful ones were left out. Other studies of three of our worst misses, which we looked for only afterwards, differ from those used by up to tenfold and lie nearer to ours, so these figures may overstate our errors up to twofold."], "members": [{"member": "ZrVP (Pnma)", "note": "The mean Hall coefficient's sign depends on the scattering: r²SCAN's for equal paths is the opposite of that for equal times, and so may be wrong. In r²SCAN its bands' parts of the mean Hall coefficient for equal paths nearly cancel, so unequal scattering could change even its sign.", "r²SCAN": 0.089, "PBEsol": -0.358, "LAK": 0.218, "HSE06": 0.816, "r²SCAN with spin–orbit coupling": 0.116}, {"member": "NbVP (Pnma)", "note": "In HSE06 the program warned of a possible lower state, with a gap or unpaired spins, though true metals can get that warning too. None was searched for.", "r²SCAN": -1.62, "PBEsol": -1.71, "LAK": -1.67, "HSE06": -1.61, "r²SCAN with spin–orbit coupling": -1.64}, {"member": "HfVP (Pnma)", "note": "For a field along at least one axis, the Hall coefficient's sign depends on the scattering. In r²SCAN its bands' parts of the mean Hall coefficient for equal paths nearly cancel, so unequal scattering could change even its sign.", "r²SCAN": -0.877, "PBEsol": -1.09, "LAK": -0.612, "HSE06": -0.157, "r²SCAN with spin–orbit coupling": -0.369}], "agreement": {"margin": 0.05, "all methods": {"on_each_member's_sign": {"agree": 2, "disagree": 1}, "on_each_pair's_order": {"agree": 3, "disagree": 0}}, "PBEsol against r²SCAN": {"on_each_member's_sign": {"agree": 2, "disagree": 1}, "on_each_pair's_order": {"agree": 3, "disagree": 0}, "mean_difference": -0.25, "mean_absolute_difference_as_percent_of_the_mean_size": 29.0, "mean_absolute_difference_in_changes_between_members_as_percent_of_their_mean_size": 20.9}, "LAK against r²SCAN": {"on_each_member's_sign": {"agree": 3, "disagree": 0}, "on_each_pair's_order": {"agree": 3, "disagree": 0}, "mean_difference": 0.115, "mean_absolute_difference_as_percent_of_the_mean_size": 17.2, "mean_absolute_difference_in_changes_between_members_as_percent_of_their_mean_size": 18.4}, "HSE06 against r²SCAN": {"on_each_member's_sign": {"agree": 3, "disagree": 0}, "on_each_pair's_order": {"agree": 3, "disagree": 0}, "mean_difference": 0.486, "mean_absolute_difference_as_percent_of_the_mean_size": 56.3, "mean_absolute_difference_in_changes_between_members_as_percent_of_their_mean_size": 42.0}, "r²SCAN with spin–orbit coupling against r²SCAN": {"on_each_member's_sign": {"agree": 3, "disagree": 0}, "on_each_pair's_order": {"agree": 3, "disagree": 0}, "mean_difference": 0.172, "mean_absolute_difference_as_percent_of_the_mean_size": 21.5, "mean_absolute_difference_in_changes_between_members_as_percent_of_their_mean_size": 30.9}}}, {"quantity": "the mean weak-field Hall coefficient at 295 K, for equal relaxation times, in 1e-10 m³/C", "methods_and_checks": ["Plane-wave PAW DFT, on perfect crystals at zero pressure, some of which may really be disordered, or stable only at another pressure or temperature. The main method is r²SCAN. Every method takes the main one's 0 K lattice. The transport is semiclassical, and the scattering isn't calculated: all states are assumed to have equal times. The mean is a third of the Hall tensor's trace, and is negative for electrons. Our Hall coefficients missed their lab check, which was fixed beforehand for equal paths. In 15 nonmagnetic compounds at room temperature, two of them silicides and none an aluminide, the main method's differed from the measured ones by a median 59%, with one sign wrong, and 5 of 14 elements' signs were wrong too. For equal times the compounds' differed by 57%, with no sign wrong. With the phonons' own scattering they differed by 39%, with no sign wrong, in the 14 that gave a value. Most of the measurements are of films or were read off figures, and three doubtful ones were left out. Other studies of three of our worst misses, which we looked for only afterwards, differ from those used by up to tenfold and lie nearer to ours, so these figures may overstate our errors up to twofold."], "members": [{"member": "ZrVP (Pnma)", "note": "The mean Hall coefficient's sign depends on the scattering: r²SCAN's for equal paths is the opposite of that for equal times, and so may be wrong. In r²SCAN its bands' parts of the mean Hall coefficient for equal paths nearly cancel, so unequal scattering could change even its sign.", "r²SCAN": -1.63, "PBEsol": -1.85, "LAK": -1.76, "HSE06": -2.37, "r²SCAN with spin–orbit coupling": -1.59}, {"member": "NbVP (Pnma)", "note": "In HSE06 the program warned of a possible lower state, with a gap or unpaired spins, though true metals can get that warning too. None was searched for.", "r²SCAN": -2.53, "PBEsol": -2.47, "LAK": -2.62, "HSE06": -2.67, "r²SCAN with spin–orbit coupling": -2.59}, {"member": "HfVP (Pnma)", "note": "For a field along at least one axis, the Hall coefficient's sign depends on the scattering. In r²SCAN its bands' parts of the mean Hall coefficient for equal paths nearly cancel, so unequal scattering could change even its sign.", "r²SCAN": -2.62, "PBEsol": -2.63, "LAK": -2.97, "HSE06": -3.99, "r²SCAN with spin–orbit coupling": -2.39}], "agreement": {"margin": 0.05, "all methods": {"on_each_member's_sign": {"agree": 3, "disagree": 0}, "on_each_pair's_order": {"agree": 2, "disagree": 1}}, "PBEsol against r²SCAN": {"on_each_member's_sign": {"agree": 3, "disagree": 0}, "on_each_pair's_order": {"agree": 3, "disagree": 0}, "mean_difference": -0.0567, "mean_absolute_difference_as_percent_of_the_mean_size": 4.3, "mean_absolute_difference_in_changes_between_members_as_percent_of_their_mean_size": 28.3}, "LAK against r²SCAN": {"on_each_member's_sign": {"agree": 3, "disagree": 0}, "on_each_pair's_order": {"agree": 3, "disagree": 0}, "mean_difference": -0.19, "mean_absolute_difference_as_percent_of_the_mean_size": 8.4, "mean_absolute_difference_in_changes_between_members_as_percent_of_their_mean_size": 26.3}, "HSE06 against r²SCAN": {"on_each_member's_sign": {"agree": 3, "disagree": 0}, "on_each_pair's_order": {"agree": 3, "disagree": 0}, "mean_difference": -0.75, "mean_absolute_difference_as_percent_of_the_mean_size": 33.2, "mean_absolute_difference_in_changes_between_members_as_percent_of_their_mean_size": 124.2}, "r²SCAN with spin–orbit coupling against r²SCAN": {"on_each_member's_sign": {"agree": 3, "disagree": 0}, "on_each_pair's_order": {"agree": 2, "disagree": 1}, "mean_difference": 0.07, "mean_absolute_difference_as_percent_of_the_mean_size": 4.9, "mean_absolute_difference_in_changes_between_members_as_percent_of_their_mean_size": 29.3}}}, {"quantity": "the transverse magnetoresistance at 295 K, in 10 T and for a path of 10 nm, in %", "methods_and_checks": ["Plane-wave PAW DFT, on perfect crystals at zero pressure, some of which may really be disordered, or stable only at another pressure or temperature. The main method is r²SCAN. Every method takes the main one's 0 K lattice. The transport is semiclassical, and the scattering isn't calculated: all states are assumed to have equal paths. It's a mean over three axes at right angles, and has no lab check."], "members": [{"member": "ZrVP (Pnma)", "r²SCAN": 3.5, "PBEsol": 3.2, "LAK": 3.6, "HSE06": 4.1, "r²SCAN with spin–orbit coupling": 4.1}, {"member": "NbVP (Pnma)", "note": "In HSE06 the program warned of a possible lower state, with a gap or unpaired spins, though true metals can get that warning too. None was searched for.", "r²SCAN": 2.7, "PBEsol": 2.9, "LAK": 2.7, "HSE06": 2.6, "r²SCAN with spin–orbit coupling": 3.9}, {"member": "HfVP (Pnma)", "r²SCAN": 3.6, "PBEsol": 3.4, "LAK": 3.6, "HSE06": 4.1, "r²SCAN with spin–orbit coupling": 3.8}], "agreement": {"margin": 0.01, "all methods": {"on_each_member's_sign": {"agree": 3, "disagree": 0}, "on_each_pair's_order": {"agree": 1, "disagree": 2}}, "PBEsol against r²SCAN": {"on_each_member's_sign": {"agree": 3, "disagree": 0}, "on_each_pair's_order": {"agree": 3, "disagree": 0}, "mean_difference": -0.1, "mean_absolute_difference_as_percent_of_the_mean_size": 7.1, "mean_absolute_difference_in_changes_between_members_as_percent_of_their_mean_size": 55.6}, "LAK against r²SCAN": {"on_each_member's_sign": {"agree": 3, "disagree": 0}, "on_each_pair's_order": {"agree": 2, "disagree": 0, "too_close_to_tell": 1}, "mean_difference": 0.0333, "mean_absolute_difference_as_percent_of_the_mean_size": 1.0, "mean_absolute_difference_in_changes_between_members_as_percent_of_their_mean_size": 11.1}, "HSE06 against r²SCAN": {"on_each_member's_sign": {"agree": 3, "disagree": 0}, "on_each_pair's_order": {"agree": 2, "disagree": 0, "too_close_to_tell": 1}, "mean_difference": 0.333, "mean_absolute_difference_as_percent_of_the_mean_size": 12.2, "mean_absolute_difference_in_changes_between_members_as_percent_of_their_mean_size": 77.8}, "r²SCAN with spin–orbit coupling against r²SCAN": {"on_each_member's_sign": {"agree": 3, "disagree": 0}, "on_each_pair's_order": {"agree": 1, "disagree": 2}, "mean_difference": 0.667, "mean_absolute_difference_as_percent_of_the_mean_size": 20.4, "mean_absolute_difference_in_changes_between_members_as_percent_of_their_mean_size": 111.1}}}]}